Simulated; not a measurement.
{"formula": "Na2S2", "space_group": "P6_3/mmc", "property": "Seebeck coefficient against doping and temperature", "of": {"carriers": "holes"}, "method": {"name": "Boltzmann equation at a constant relaxation time, on r²SCAN's bands with spin–orbit coupling", "program": "The DFT code and BoltzTraP2 26.3.1", "known_error": "In our only tests with gaps over 1 eV in r²SCAN, on three oxides and TiCoSb, whose gaps reach 2.2 eV, it fell short of all 14 measured coefficients, typically by a third. Our checks add no k-points between the lines that a note describes, so a value can occasionally be off by several times what they show, above all where many bands cross near an edge, as in a supercell."}, "notes": ["Each mass is that of one parabolic band with as many holes and the same conductivity or Seebeck coefficient.", "The values without an axis are for grains of all orientations side by side.", "While one sign of carrier conducts, the coefficient depends on how the relaxation time changes with energy, and not on its length. The second set of values has scattering in proportion to the density of states, which in doped crystals missed measurements by more, nearly always falling short, and sometimes had the wrong sign.", "Doping only moves the Fermi level in the static crystal's bands, which is crude at 10²¹ per cm³. Phonon drag and polarons are left out, and whether the crystal can be so doped or so heated isn't calculated.", "The remaining notes are on the crystal's structure and ground state.", "The gap in r²SCAN is typically 20 to 30% too narrow, by our tests."], "caution": "Some of these results are doubtful; see the notes after them.", "structure": {"cell": {"a": 4.457, "c": 10.214}, "sites": [["Na", "2a", 0, 0, 0], ["Na", "2c", "1/3", "2/3", 0.25], ["S", "4f", "1/3", "2/3", 0.6443]], "relaxed_in": "r²SCAN", "starting_structure": "a calculated one from the Materials Project"}, "values": {"net_doping_per_cm3": [1e+18, 1e+19, 1e+20, 1e+21], "seebeck_coefficient_microvolt_per_K": {"300 K": [664, 467, 280, 121], "600 K": [769, 571, 374, 185], "900 K": [812, 614, 416, 220]}, "seebeck_coefficient_with_scattering_by_density_of_states_microvolt_per_K": {"300 K": [544, 350, 183, 80], "600 K": [693, 495, 304, 142], "900 K": [751, 562, 366, 183]}, "seebeck_coefficient_by_axis_microvolt_per_K": {"a": {"300 K": [660, 464, 284, 128], "600 K": [777, 578, 382, 192], "900 K": [820, 622, 424, 228]}, "c": {"300 K": [666, 468, 277, 116], "600 K": [764, 565, 368, 180], "900 K": [805, 607, 409, 214]}}, "conductivity_over_relaxation_time_1e18_per_ohm_m_s": {"300 K": [0.012, 0.12, 1.2, 13], "600 K": [0.013, 0.13, 1.3, 13], "900 K": [0.012, 0.12, 1.2, 12]}, "conductivity_over_relaxation_time_by_axis_1e18_per_ohm_m_s": {"a": {"300 K": [0.0075, 0.075, 0.73, 8.2], "600 K": [0.008, 0.081, 0.81, 8.5], "900 K": [0.0082, 0.082, 0.83, 8.3]}, "c": {"300 K": [0.022, 0.22, 2.2, 22], "600 K": [0.022, 0.22, 2.2, 22], "900 K": [0.021, 0.21, 2.1, 21]}}, "undoped_seebeck_coefficient_microvolt_per_K": {"900 K": -462}, "undoped_seebeck_coefficient_with_scattering_by_density_of_states_microvolt_per_K": {"900 K": -871}, "undoped_seebeck_coefficient_by_axis_microvolt_per_K": {"a": {"900 K": -476}, "c": {"900 K": -449}}, "undoped_conductivity_over_relaxation_time_1e18_per_ohm_m_s": {"900 K": 0.00049}, "undoped_conductivity_over_relaxation_time_by_axis_1e18_per_ohm_m_s": {"a": {"900 K": 0.00034}, "c": {"900 K": 0.0008}}, "undoped_carriers_of_each_sign_per_cm3": {"900 K": 9300000000000000.0}, "fermi_level_below_the_valence_band_top_eV": {"300 K": [-0.12, -0.06, 0.01, 0.11], "600 K": [-0.31, -0.19, -0.07, 0.08], "900 K": [-0.52, -0.34, -0.16, 0.04]}, "conductivity_mass_in_electron_masses": {"300 K": [2.3, 2.3, 2.3, 2.2], "600 K": [2.2, 2.2, 2.2, 2.2], "900 K": [2.3, 2.3, 2.3, 2.3]}, "seebeck_mass_in_electron_masses": {"300 K": [3.7, 3.8, 4.0, 4.5], "600 K": [4.2, 4.2, 4.2, 4.2], "900 K": [3.9, 3.9, 3.9, 3.8]}, "highest_power_factor_over_relaxation_time_1e10_W_per_m_K2_s": {"300 K": 19, "600 K": 44, "900 K": 60}, "doping_at_that_power_factor_per_cm3": {"300 K": 1e+21, "600 K": 1e+21, "900 K": 1e+21}, "seebeck_coefficient_at_that_power_factor_microvolt_per_K": {"300 K": 121, "600 K": 185, "900 K": 220}, "gap_of_these_bands_eV": 1.57}, "ground_state": {"method": "r²SCAN", "program": "dft", "energy_above_hull_meV_per_atom": 0, "magnetic_order": "none"}, "notes_on_the_results": {"notes": ["The bands have a gap of 1.57 eV, against a gap of 1.60 eV without spin–orbit coupling.", "Within 0.3 eV of their top, the valence bands have maxima at Γ (one valley), at Γ (one valley, 0.06 eV lower) and at A (one valley, shared by 2 bands, 0.28 eV lower). Valleys with a barrier of under 15 meV between them count as one. Where two bands cross, the interpolation can make the crossing look like a valley.", "The sums count the calculated bands' states within 1.2 eV of the band edges, with BoltzTraP2's limit on the Fermi function's argument (fd._FD_XMAX) set to 60. For the second set, our script finds the mean squared velocity at each energy in bins of 0.005 meV, on up to eight randomly shifted k-meshes.", "BoltzTraP2 interpolated the bands from 270 k-points that symmetry leaves distinct, and misses further points near the edges by about 1 meV. The crystal's lattice planes lie up to 10.2 Å apart, so each k-point near a band edge was put on a line of 16 across the zone, at right angles to those planes. As a check, the sums were repeated with lines of half as many, and with a Fourier series that is smoother from one line to the next, each time with other random shifts. That changes the given tables of Seebeck coefficients and conductivities by 2% or less, with a coefficient's size taken as at least 86 μV/K and at most 500.", "The undoped values hang on the gap, and the coefficient above all on the assumption that electrons and holes have the same relaxation time. At 900 K they hold only for a perfect crystal, since a real one's defects can outnumber so few carriers. At 300 and 600 K so few carriers cross the gap that they aren't given.", "The highest power factor is sought among the dopings of 10¹⁷ to 10²¹ per cm³ that give the coefficient the carriers' own sign, and leave the Fermi level within 0.5 eV of the gap. At 300, 600 and 900 K it is still rising at one of those limits."]}, "run_times": {"this_property": ["r²SCAN+SOC single point with band energies, 2 runs (8 atoms, 75 k-points): 6 s (bands at 36 k-points) and 10 s (bands at 76 k-points) on 16 vCPUs (AMD EPYC).", "r²SCAN+SOC single point with band energies (8 atoms, 75 k-points, bands at 10 k-points): 8 s on 4 vCPUs (AMD EPYC).", "r²SCAN+SOC single point with band energies (8 atoms, 75 k-points, bands at 178 k-points): 1.7 min on 4 vCPUs (Intel Xeon).", "BoltzTraP2, band interpolation and Boltzmann transport, 3 runs (8 atoms, 6 bands): from 10 s to 13 s (both of those: 270 irreducible k-points) on 4 vCPUs (AMD EPYC), summing to 35 s.", "BoltzTraP2, band interpolation and search for valleys (8 atoms, 6 bands, 98 irreducible k-points): 2 s on 4 vCPUs (AMD EPYC).", "Together these used 14 vCPU-minutes."]}}